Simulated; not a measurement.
{"formula": "V3SnN", "space_group": "Cmcm", "property": "Mössbauer parameters", "of": {"nucleus": "119Sn"}, "method": {"name": "r²SCAN", "program": "dft", "known_error": "In our tests its isomer shifts missed 27 measured ones by 0.12 mm/s on average, and its splittings were typically a quarter off, and too large for tin(II)."}, "notes": ["The parameters are for atoms at rest. Velocities are for the γ ray of 23.87 keV. The splitting has the sign of eQVzz, for the excited level's tabulated quadrupole moment Q of −132 mb (Stone, IAEA, INDC(NDS)-0833, 2021).", "The hyperfine field rests on the calculated magnetic order, leaves out its orbital and dipolar parts, and isn't given as a value. At Sb in Pd₂MnSb it was 15% too large (Phys. Rev. C 13, OSTI 7362589).", "The isomer shift is against CaSnO₃ or SnO₂, from the density at the nucleus by a straight line that is fitted to the measured shifts of 27 sites. How well it ranks similar crystals hasn't been tested.", "Spin–orbit coupling is left out, which can move the gradients at and beside Sn. In our tests it moved some heavy elements' by next to nothing, and Bi's in Bi₂Se₃ by over half.", "The gradients are those of the magnetic state, whose order, uneven filling of the orbitals or slight distortion can give a site a gradient or an asymmetry that the structure's symmetry forbids.", "The remaining notes are on the crystal's structure and ground state.", "r²SCAN can give a metal moments that are too large, or that the real one lacks, and can choose the wrong order."], "values": {"sites": {"Sn": {"isomer_shift_mm_per_s": 1.68, "quadrupole_splitting_mm_per_s": -1.59, "Vzz_1e21_V_per_m2": 19.0, "asymmetry": 0.22, "Vzz_axis": "along a (towards a neighbouring Sn)", "contact_hyperfine_field_T": null}}}, "structure": {"cell": {"a": 3.087, "b": 11.343, "c": 7.873}, "sites": [["V", "4c", 0, 0.03, 0.25], ["V", "8f", 0, 0.3922, 0.0488], ["Sn", "4c", 0, 0.7388, 0.25], ["N", "4a", 0, 0, 0]], "relaxed_in": "r²SCAN", "starting_structure": "a calculated one from the Open Quantum Materials Database"}, "ground_state": {"method": "r²SCAN", "program": "dft", "energy_above_hull_meV_per_atom": 104, "magnetic_order": "antiferromagnetic"}, "notes_on_the_results": {"notes": ["At Sn the calculation gives a contact hyperfine field of size 43.9 T.", "By Löwdin's projections, Sn's valence shell holds 1.41 s and 3.22 p electrons, of which the p orbital along the axis of Vzz holds 0.88 electrons, and the two across it 1.17 each on average. These counts move charge from anions to cations, so they compare only between sites with like neighbours, and to about 0.03 electron. In our tests such counts followed large changes of a gradient, but not always those of about 10%. In a few test crystals an s electron was worth about +3.6 mm/s of shift, and a p electron −0.4."]}, "run_times": {"this_property": ["r²SCAN single point with electric field gradients, 2 runs (20 atoms, spin-polarised): 40 s (330 k-points) and 55 s (672 k-points) on 16 vCPUs (AMD EPYC).", "r²SCAN single point (20 atoms, 400 k-points, spin-polarised): 1.7 min on 16 vCPUs (Intel Xeon).", "Together these used 53 vCPU-minutes."]}}